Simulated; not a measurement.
{"film": "amorphous In–Sn oxide (In:Sn = 9:1)", "defect": "an oxygen vacancy", "series": "Oxygen vacancies in amorphous In–Sn oxide (In:Sn = 9:1), from site to site", "method": "Plane-wave PAW DFT in our DFT code, at the one k-point (¼, ¼, ¼) and at the film's own fixed lattice. r²SCAN found the structures, with the middle of a smooth cutoff at 330 eV in the searches and then at 540 eV. HSE06, DD-PBE0 and HISS are single points at those structures, at 510 eV. DD-PBE0 has 1/ε∞ = 0.242 of exact exchange, by the film's calculated ε∞, and HISS is a double range-separated hybrid. An even number of electrons was relaxed without spin, and then tested for a lower magnetic state in r²SCAN, but in the hybrids only at saddles with a narrow gap. \"HSE06, relaxed\" is no single point, but has each structure converged again in HSE06. At each charge DFT relaxed starting structures about the site, and for a full shell that stayed there a learned potential proposed more. The lowest form at the site was taken, which needn't be the lowest in the cell. Where hops were searched, it then settled, step by step, into any lower minimum that it reaches with its electrons kept, either over less than 0.2 eV or, if that minimum is no hop away, by a way no higher than its lowest hop. Values are for the settled form unless they say otherwise. A vacancy lies at that O site of the perfect film which is left over when all O are matched to those by the least movement, so it can move while trapped electrons stay on some of the same metals. An ionised one often settles at another site, and its main level then includes that move. Annealing, which wasn't done, would let an ionised one find lower sites and the glass close up further about it, and so raise its levels. Where no other start held two electrons, some moved metals or an O by 1 to 3 Å to make room for them, and how fast such a form arises is unknown. A formation energy has the Fermi level at the conduction edge, counts O from ½O₂ and H from ½H₂ at rest, and has Kumagai and Oba's correction for a charge's images. A level (q/q′) is the Fermi level at which those charges tie. Levels are counted from the same method's conduction edge in the perfect cell, with its atoms at rest, so a negative one is in the gap and a positive one in the band. That edge is at Γ, from a 2×2×2 mesh. Electrons that spread over more than a quarter of the atoms are the band's, and give no value. Atoms' shares and charges, lengths and harmonic wavenumbers are r²SCAN's. A free energy adds the ideal gas and three modes for each atom that comes or goes, and no other change in the film's vibrations or edges. To see whether the glass itself had relaxed, each full shell's form was undone, with any missing O put back in the best of up to 25 holes. A form one hop away wasn't, and may include such a gain. It's the end of one of the lowest few hops, and others may end lower. A metal counts as bonded to O and to H within 2.65 and 2.45 Å for In and 2.6 and 2.35 Å for Sn. A bond to O is broken or made if it passes that by 0.15 Å on both sides. Coordinates are in Å from the O, the vacant site, the H or the middle of two H.", "film's_making": "The film is modelled by 6 cubic and periodic cells of 153 atoms, with no surface and no hydrogen of their own. They're fully oxidised (In at +3, Sn at +4), so no cation dopes them, and they have no carriers. A learned potential cooled each from a melt, at 30 K/ps from 1,900 to 700 K, at no pressure. Its cations began mixed at random, and cells so small can't show whether they would separate. 6 more of this film's cells were dropped for beginning to crystallise. r²SCAN relaxed the cells to zero pressure, though a cube keeps a shear stress, mostly of 1 to 2 GPa, and aged them: it put a vacancy (neutral, and +2) or a proton at each O, or a hydride beside each metal atom, relaxed, undid that and relaxed again, and kept forms that were over 0.04 eV lower with no O–O or metal–metal bond. A wider search can still find lower ones. A sputtered or ALD film isn't made so, and its structure may differ.", "known_errors": "A random sample of defects was repeated, across some tens of amorphous oxides of In or Sn with various other cations. At the same structures, 34 r²SCAN levels differed in VASP by 0.03 eV, and 70 formation energies by 0.05 (root mean squares; 2 and 4% of the gap). From each method's conduction edge, 136 levels lay on average 0.53 eV higher in r²SCAN than in the RPA with G₀W₀'s edge, and 0.38 higher in HSE06 (20 and 14% of G₀W₀'s gap). DD-PBE0's and HISS's differed from the RPA's by 2 and 4% of it (root mean squares), though their gaps are 19 and 23% wider. None of those was a one-electron level, or that of a hydroxyl's own search. The following tests are of the same methods in amorphous In–Ga–Zn oxides, and not in this film. At 34 sites r²SCAN's search was repeated with twice the effort and another seed. Of their 60 forms, 49 kept their energy within 0.05 eV. Seven came out lower, by up to 0.4 eV (about 30% of r²SCAN's gap), and four higher, by up to 0.75. Forms in five compositions were relaxed again in cells eight times as large, in r²SCAN at the lower cutoff and with no new search. Some bare vacancies then gave their electrons to the band, and fell by 0.4 to 1.5 eV (30% of r²SCAN's gap or more), so the small cell can hold forms that a film wouldn't. They were all three neutral ones whose filled level lay within 0.3 eV of the conduction edge, three of 13 from there to 0.7, and seven of nine at +1 within 0.6, but none of 13 deeper forms. With electrons kept at the defect, 39 levels moved by 0.05 eV (root mean square; 4% of that gap), and 81 formation energies by 0.06, but 20 others, in which more than five atoms move over 0.5 Å, by 0.18 (15%). Where the ionised vacancy barely stays at its site, how far it settles depends on the search. ", "lab_check": "Nothing that this method gives for defects in this film has been checked against measurements. Against six measured amorphous oxides with Sn or Mg, HSE06's gaps were on average 31% too narrow, and HISS's and DD-PBE0's 12 and 15% off (root mean squares). What follows is of the same method in oxides of In, Ga and Zn alone. We found no measured thermodynamic level or formation energy of this defect in an amorphous film, so those and their trends with composition are unchecked. In crystalline ZnO, each method makes the vacancy deep, with no stable +1 charge, as is observed. Its filled level's depth there was 32% (1.0 eV) less than its absorption peak's energy in HSE06, which misses our bar of 0.8 eV, and 9 to 11% less in DD-PBE0 and HISS. With no bar set, 53 neutral vacancies' filled levels in amorphous InGaZnO₄ were compared with the mean optical depths of states in two sorts of transistor, which were put down to vacancies only by comparison with DFT. On average HSE06's were 17 and 31% too shallow, DD-PBE0's 36 and 13% too deep, and HISS's within 15%. HSE06's gap of amorphous InGaZnO₄ is 21% under measured ones, and DD-PBE0's and HISS's are 8 to 9% over.", "cell": {"atoms": "In54 Sn6 O93", "side_Å": 12.59, "film's_density_g/cm³": 6.94}, "site": "cell 2, site 64 (In2Sn), an O that was chosen at random, apart from its cell's others, but its defect then led to a lower form of the cell, in which it needn't be a typical one", "that_O_in_the_perfect_film": {"its_metals_(and_how_many_O_each_has)": "Sn at 2.06 Å (6 O), In at 2.10 Å (6 O), In at 2.17 Å (6 O)", "Bader_charge_e": -1.31, "electron's_potential_energy_over_the_mean_at_O_eV": 0.49, "atoms_within_3.5_Å_xyz": "O 0.00 0.00 0.00; Sn -1.78 0.50 0.91; In 1.80 1.03 -0.29; In 0.08 -2.16 0.16; O -1.91 -1.58 0.74; O -0.55 0.61 2.70; O 0.51 2.38 -1.44; O -2.61 1.24 -0.91; O 2.69 0.12 1.52; O 0.63 -2.43 -1.87; In -1.16 1.59 -2.49; O 2.72 -0.17 -1.68; O 1.52 2.62 1.22; O -1.63 2.50 1.38; O 0.50 -2.49 2.23; O 0.10 0.24 -3.40"}, "cell's_gap_eV": {"r²SCAN": 0.96, "HSE06": 1.88, "DD-PBE0": 2.49, "HISS": 2.8, "HSE06, relaxed": 1.93}, "calculated_static_permittivity_in_the_correction": 17.5, "charges": [{"charge": "+2", "starting_structures": "28, of which 3 went to another place or bonding", "has_settled_at_another_O_site": {"its_metals_(and_how_many_O_each_has)": "In at 2.09 Å (6 O), In at 2.17 Å (5 O), In at 2.19 Å (6 O)", "Bader_charge_e": -1.24, "electron's_potential_energy_over_the_mean_at_O_eV": 0.54}, "from_the_chosen_site_Å": 5.11, "film's_change": {"furthest_move": "O by 2.76 Å", "move_over_0.5_Å": "4 O", "bonds_broken": "6 In–O and 1 Sn–O", "bonds_made": "3 In–O and 1 Sn–O"}, "atoms_within_3.5_Å_xyz": "O 1.32 0.00 -1.08; O -1.01 0.23 1.58; In 1.66 -0.69 0.94; In -0.36 -0.76 -2.28; In -1.74 -1.49 0.85; O -0.79 -2.32 -0.84; O -1.35 1.11 -2.17; O 0.14 -2.23 1.78; In 0.82 3.07 1.03; In -2.22 1.99 1.72", "formation_energy_eV": {"r²SCAN": 0.44, "HSE06": 0.49, "DD-PBE0": 1.03, "HISS": 1.55, "HSE06, relaxed": 0.56}, "of_which_the_images'_correction_in_r²SCAN_eV": 0.29, "formation_energy_at_the_chosen_site,_before_it_settles_eV": {"r²SCAN": 1.16, "HSE06": 1.13, "DD-PBE0": 1.69, "HISS": 2.17, "HSE06, relaxed": 1.18}}, {"charge": "+1", "starting_structures": "2, of which 2 gave electrons to the conduction band", "no_form": "r²SCAN found none here, and the hybrids weren't tried."}, {"charge": "0", "starting_structures": "31, of which 19 gave electrons to the conduction band", "trapped_electrons": {"of_the_highest_filled_level": "Sn with 4 O has 26% (and gains 0.95 e), In with 5 O has 7% (and gains 0.18 e)", "closest_of_those_metals": "Sn–In at 3.37 Å, against 3.82 in the perfect film"}, "film's_change": {"furthest_move": "O by 1.67 Å", "move_over_0.5_Å": "26 O, 13 In and 2 Sn", "bonds_broken": "19 In–O and 1 Sn–O", "bonds_made": "19 In–O"}, "atoms_within_3.5_Å_xyz": "Sn -1.41 0.04 0.50; In 1.76 0.96 -0.18; O -1.79 -0.01 -1.64; O -1.63 -2.03 0.38; In 0.28 -2.74 0.19; O 0.50 2.51 -1.15; O 2.31 -0.44 -1.57; O 2.39 -0.01 1.63; O -2.35 1.88 0.48; O 0.43 -2.48 -1.90; In -0.56 3.08 0.67; O -2.14 -0.42 2.41; In -1.19 1.92 -2.39; O 1.71 2.66 1.24; O 0.57 -2.50 2.31; O -0.49 2.21 2.64", "trapped_electrons'_Kohn–Sham_level_eV": {"r²SCAN": -0.29, "HSE06": -0.74, "DD-PBE0": -1.33, "HISS": -1.23, "HSE06, relaxed": -0.91}, "formation_energy_eV": {"r²SCAN": 5.15, "HSE06": 4.67, "DD-PBE0": 4.7, "HISS": 4.97, "HSE06, relaxed": 4.67}}], "level_(+2/0)_from_the_conduction_edge_eV": {"r²SCAN": 2.36, "HSE06": 2.09, "DD-PBE0": 1.83, "HISS": 1.71, "HSE06, relaxed": 2.06}, "stable_charge_at_the_conduction_edge,_before_any_hop": {"r²SCAN": "+2", "HSE06": "+2", "DD-PBE0": "+2", "HISS": "+2", "HSE06, relaxed": "+2"}, "those_methods_agree_on_it": true, "levels_with_every_charge_at_the_chosen_site_eV": {"(+2/0)": {"r²SCAN": 2.0, "HSE06": 1.77, "DD-PBE0": 1.51, "HISS": 1.4, "HSE06, relaxed": 1.75}}, "notes": ["Adding this defect and undoing it lowered the cell by 1.09 eV in r²SCAN, so the search began again from the lower cell, in which the chosen O may have moved, and all values are counted from that.", "At charge 0, in r²SCAN, the highest filled level lies over the conduction edge or within 0.3 eV of it, so in a larger cell the band may take its electrons.", "At charge 0, r²SCAN's search found a way under 0.2 eV high on which it gives electrons to the conduction band.", "At charge 0, the film doesn't go back once the defect is undone, but in r²SCAN stays 0.80 eV over where it began."], "note_on_the_runs": "A run of rough relaxations has up to four, with the time of all and the steps of the longest.", "run_times": ["rough r²SCAN relaxations of a search, in our DFT code, 101 runs (152 to 153 atoms): 50 to 2,212 s each on 4 vCPUs (AMD EPYC, Intel Xeon).", "relaxations with a learned potential, and not DFT, 6 runs (152 atoms): 3 to 7 s each on one shared H100.", "r²SCAN relaxation and single point, in our DFT code, 8 runs (152 to 153 atoms): 160 to 701 s each on 8 vCPUs (AMD EPYC, Intel Xeon).", "single points in HSE06, DD-PBE0, HISS, with the search for lower states, in our DFT code, 4 runs (152 to 153 atoms): 35 to 58 s each on one H100.", "HSE06 relaxation and single point, in our DFT code, 4 runs (152 to 153 atoms): 20 to 27 s each on one H100.", "the molecule O₂ in each method, in our DFT code (2 atoms): 290 s on 8 vCPUs (AMD EPYC).", "r²SCAN force constants by finite differences, in our DFT code (153 atoms): 660 s on 8 vCPUs (Intel Xeon).", "single points in r²SCAN, HSE06, DD-PBE0, HISS, with the search for lower states, in our DFT code (153 atoms): 102 s on one H100.", "single points in HSE06, with the search for lower states, in our DFT code (153 atoms): 39 s on one H100."]}